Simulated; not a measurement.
{"subject": "Diffusion of Pb along the (10-11)[1-210] symmetric tilt boundary of Ru (hcp)", "series": ["Solutes and the host's own atoms diffusing along the (10-11)[1-210] symmetric tilt boundary of Ru (hcp), in which the moving element changes", "Diffusion of Pb along grain boundaries of Ru (hcp), in which the boundary changes", "Diffusion of Pb along the (10-11)[1-210] symmetric tilt boundary of metals, in which the host changes"], "method": "Plane-wave PAW r²SCAN, at a cutoff of 450 eV, with no spin–orbit coupling, zero-point energy, tunnelling or entropy. The periodic cell has 140 sites and one defect, 8.3 Å from its images. Its size is fixed, as are the atoms at its second boundary, 14.4 Å away. The perfect crystal's cell has 96 sites, and meshes that are about as dense. A learned potential proposed the defect's forms and the hops between them, some of several atoms at once, within about 4.5 Å of the boundary. An optimiser of ours then relaxed on r²SCAN's forces the forms that might be lowest, and the forms and saddles of the lowest routes, aiming at 0.03 eV/Å, on 6 k-points and with a Gaussian smearing of 0.25 eV. Those runs had no spin. It passed by those of the host's hops that the potential, corrected by the case's DFT results, put about 0.3 eV or more under their route's top. Hops in which atoms pass from site to site in a ring round the cell were left out. Each relaxed hop was traced from end to end, in steps that move no atom by more than about 1 Å, so a short one may have no points but its ends and its top. No frequencies were calculated. Each energy is a single point on 29 k-points, with a search for lower electronic states, extrapolated from a smearing of 0.15 eV. There the program solves a few k-points and interpolates to the rest, and the search's trials take a coarser mesh. The other methods are such single points on r²SCAN's deciding structures, on 29 k-points, scaled to their own volume of Ru: PBEsol (360 eV, lengths × 0.9954) and RPBE (360 eV, lengths × 1.0116). Lengths, charges and moments are r²SCAN's. A route is a chain of hops that carries Pb on without end, at least partly along the named direction, and its migration barrier is its highest point over that defect's lowest form. A guest and its vacancy or extra atom travel together, within about half the cell's width, so routes on which they part are left out. Each activation energy counts from the lowest state in its own cell, so where the boundary binds the mover it can have a higher one than the crystal and still carry more. An activation energy adds the cost of forming that defect from the lowest state of Pb in the same cell, with the host's atoms taken from or given to the perfect crystal.", "known_errors": "In random cases without a gap, a second search, twice as hard and on another potential, changed the easiest direction's value by 0.03 eV on average (2% of the mean value), and by over 0.1 eV in 4 of 32, and the other direction's by 0.02 eV on average (1% of the mean value), and by over 0.1 eV in 3 of 32. In tests, mostly of metals' grain boundaries, a new search in a cell of about twice the area changed the easiest direction's value by 0.15 eV on average (8% of the mean value), and by over 0.1 eV in 7 of 12, and the other direction's by 0.13 eV on average (6% of the mean value), and by over 0.1 eV in 3 of 11. One ordered boundary or interface at 0 K isn't a real one, which is more disordered and has many routes.", "lab_check": "This sort missed its lab check, of activation energies in metals. Differences between guests in one metal were off by 0.41 eV, or 148% of their measured size. Differences between metals' self-diffusion were off by 0.50 eV, or 54% of their measured size. Most guests' measurements are of the triple product, which includes segregation, and were compared with the route's top over the guest in the perfect crystal. The median of three of our higher-energy boundaries stood for a polycrystal. Each was taken in its easiest direction, though a real polycrystal needs the harder ones too.", "clean_boundary": {"method": "r²SCAN", "crystal": "hcp", "disorientation_deg": 57.59, "energy_J_m2": 0.591, "excess_volume_A": 0.06, "work_of_separation_J_m2": 5.73, "roomiest_hole_radius_A": 1.89, "roomiest_hole_radius_in_the_bulk_A": 1.89, "repeat_in_coincidence_cells": 1, "found_by": "A search of 1,969 trials on interatomic potentials, ranked by the learned PET-MAD, varied the grains' slide, the boundary's number of atoms and its repeat, at the crystal's composition. r²SCAN relaxed the lowest candidates, and this is the lowest of those that ended soundly, or the simplest that ties with it."}, "in_the_perfect_crystal": [{"defect": "Pb on a site", "searched": {"PET-MAD": {"starts": 5, "forms": 1}, "r²SCAN": {"forms": 1}}, "forms": [{"form": "A", "Pb": {"neighbours_A": {"Ru": [2.74, 2.74, 2.74, 2.74, 2.74, 2.74, 2.78, 2.78, 2.78, 2.78, 2.78, 2.78]}, "next_atom_beyond_those_A": 3.78, "Voronoi_volume_A3": 14.9, "from_the_nearest_Ru_site_A": 0.0, "Bader_charge_e": 0.35}, "over_the_lowest_form_eV": {"r²SCAN": 0.0}}], "lowest_form_over_the_lowest_state_of_Pb_here_eV": {"r²SCAN": 0.0, "PBEsol": 0.0, "RPBE": 0.0}}, {"defect": "Pb in place of Ru, with one Ru vacancy", "searched": {"PET-MAD": {"starts": 40, "forms": 11, "paths": 35}, "r²SCAN": {"forms": 3, "paths": 3, "further_tops_looked_at": 2}}, "forms": [{"form": "A", "Pb": {"neighbours_A": {"Ru": [2.67, 2.67, 2.7, 2.7, 2.78, 2.78, 2.8, 2.87, 2.87, 2.87, 2.87]}, "next_atom_beyond_those_A": 3.64, "Voronoi_volume_A3": 16.6, "from_the_nearest_Ru_site_A": 0.22, "Bader_charge_e": 0.34}, "emptiest_Ru_site_before_it_was_emptied": {"neighbours_A": {"Ru": [2.64, 2.64, 2.64, 2.64, 2.64, 2.64, 2.7, 2.7, 2.7, 2.7, 2.7, 2.7]}, "next_atom_beyond_those_A": 3.78, "Voronoi_volume_A3": 13.5}, "nearest_atom_to_that_site_now_A": 2.42, "Pb_to_that_A": 2.42, "over_the_lowest_form_eV": {"r²SCAN": 0.0}}, {"form": "B", "Pb": {"neighbours_A": {"Ru": [2.69, 2.69, 2.71, 2.73, 2.73, 2.73, 2.81, 2.81, 2.85, 2.85, 2.97]}, "next_atom_beyond_those_A": 3.64, "Voronoi_volume_A3": 16.5, "from_the_nearest_Ru_site_A": 0.19, "Bader_charge_e": 0.32}, "emptiest_Ru_site_before_it_was_emptied": {"neighbours_A": {"Ru": [2.64, 2.64, 2.64, 2.64, 2.64, 2.64, 2.7, 2.7, 2.7, 2.7, 2.7, 2.7]}, "next_atom_beyond_those_A": 3.78, "Voronoi_volume_A3": 13.5}, "nearest_atom_to_that_site_now_A": 2.52, "Pb_to_that_A": 2.52, "over_the_lowest_form_eV": {"r²SCAN": 0.1}}, {"form": "C", "Pb": {"neighbours_A": {"Ru": [2.73, 2.74, 2.74, 2.74, 2.74, 2.75, 2.78, 2.78, 2.78, 2.79, 2.79, 2.82]}, "next_atom_beyond_those_A": 3.76, "Voronoi_volume_A3": 14.9, "from_the_nearest_Ru_site_A": 0.01, "Bader_charge_e": 0.35}, "emptiest_Ru_site_before_it_was_emptied": {"neighbours_A": {"Ru": [2.64, 2.64, 2.64, 2.64, 2.64, 2.64, 2.7, 2.7, 2.7, 2.7, 2.7, 2.7]}, "next_atom_beyond_those_A": 3.78, "Voronoi_volume_A3": 13.5}, "nearest_atom_to_that_site_now_A": 2.52, "Pb_to_that_A": 4.64, "over_the_lowest_form_eV": {"r²SCAN": 0.74}}], "lowest_form_over_the_lowest_state_of_Pb_here_eV": {"r²SCAN": 2.02, "PBEsol": 2.22, "RPBE": 1.89}, "main_hops": [{"hop": 1, "between_forms": ["A", "A"], "atoms_that_move_A": [["Pb", 2.21]], "Pb_at_the_top": {"neighbours_A": {"Ru": [2.54, 2.54, 2.54, 2.54]}, "next_atom_beyond_those_A": 3.03, "Voronoi_volume_A3": 18.4, "Bader_charge_e": 0.46}, "top_over_its_two_ends_eV": {"r²SCAN": [0.72, 0.72]}, "top_over_the_lowest_form_eV": {"r²SCAN": 0.72}}, {"hop": 2, "between_forms": ["B", "C"], "atoms_that_move_A": [["Ru", 2.5]], "Ru_at_the_top": {"neighbours_A": {"Ru": [2.44, 2.44, 2.45, 2.49]}, "next_atom_beyond_those_A": 2.93, "Voronoi_volume_A3": 17.3, "Bader_charge_e": 0.06}, "top_over_its_two_ends_eV": {"r²SCAN": [2.46, 1.81]}, "top_over_the_lowest_form_eV": {"r²SCAN": 2.56}}], "lowest_route_in_any_direction": {"hops_in_a_repeat": 10, "repeat_A": 4.26, "highest_hop": 2, "migration_barrier_eV": {"r²SCAN": 2.56, "PBEsol": 2.64, "RPBE": 2.36}}}, {"defect": "Pb as an interstitial, or on a site beside an interstitial Ru atom", "not_calculated": "The learned potential put this defect's forms, and any routes that it found, over 1 eV above another's."}], "at_the_boundary": [{"defect": "Pb on a site", "searched": {"PET-MAD": {"starts": 22, "forms": 6}, "r²SCAN": {"forms": 1}}, "forms": [{"form": "A", "Pb": {"height_A": 0.0, "neighbours_A": {"Ru": [2.69, 2.69, 2.69, 2.79, 2.79, 2.83, 2.83, 2.83, 2.83, 2.96, 2.96, 2.96, 2.96]}, "next_atom_beyond_those_A": 3.71, "Voronoi_volume_A3": 15.5, "from_the_nearest_Ru_site_A": 0.0, "Bader_charge_e": 0.35}, "over_the_lowest_form_eV": {"r²SCAN": 0.0}}], "lowest_form_over_the_lowest_state_of_Pb_here_eV": {"r²SCAN": 0.0, "PBEsol": 0.0, "RPBE": 0.0}}, {"defect": "Pb in place of Ru, with one Ru vacancy", "searched": {"PET-MAD": {"starts": 134, "forms": 107, "paths": 347}, "r²SCAN": {"forms": 13, "paths": 13, "further_tops_looked_at": 4}}, "forms": [{"form": "A", "Pb": {"height_A": 1.87, "neighbours_A": {"Ru": [2.7, 2.7, 2.76, 2.78, 2.78, 2.79, 2.79, 2.98, 2.98, 3.0, 3.0]}, "next_atom_beyond_those_A": 3.43, "Voronoi_volume_A3": 17.4, "from_the_nearest_Ru_site_A": 0.42, "Bader_charge_e": 0.34}, "emptiest_Ru_site_before_it_was_emptied": {"height_A": 0.0, "neighbours_A": {"Ru": [2.53, 2.53, 2.61, 2.61, 2.61, 2.61, 2.62, 2.62, 2.62, 2.7, 2.7]}, "next_atom_beyond_those_A": 3.7, "Voronoi_volume_A3": 13.0}, "nearest_atom_to_that_site_now_A": 2.12, "Pb_to_that_A": 2.12, "over_the_lowest_form_eV": {"r²SCAN": 0.0}}, {"form": "B", "Pb": {"height_A": 2.24, "neighbours_A": {"Ru": [2.59, 2.65, 2.68, 2.7, 2.73, 2.83, 2.9, 2.94, 2.98, 3.04, 3.11]}, "next_atom_beyond_those_A": 3.41, "Voronoi_volume_A3": 17.2, "from_the_nearest_Ru_site_A": 0.3, "Bader_charge_e": 0.35}, "emptiest_Ru_site_before_it_was_emptied": {"height_A": 2.28, "neighbours_A": {"Ru": [2.53, 2.61, 2.63, 2.63, 2.68, 2.68, 2.68, 2.68, 2.7, 2.7, 2.89, 2.89]}, "next_atom_beyond_those_A": 3.7, "Voronoi_volume_A3": 13.7}, "nearest_atom_to_that_site_now_A": 2.41, "Pb_to_that_A": 2.41, "over_the_lowest_form_eV": {"r²SCAN": 0.78}}, {"form": "C", "Pb": {"height_A": 2.24, "neighbours_A": {"Ru": [2.61, 2.69, 2.71, 2.73, 2.79, 2.79, 2.8, 2.8, 2.81, 2.82, 2.96, 2.97]}, "next_atom_beyond_those_A": 3.68, "Voronoi_volume_A3": 15.3, "from_the_nearest_Ru_site_A": 0.06, "Bader_charge_e": 0.32}, "emptiest_Ru_site_before_it_was_emptied": {"height_A": 0.0, "neighbours_A": {"Ru": [2.53, 2.53, 2.61, 2.61, 2.61, 2.61, 2.62, 2.62, 2.62, 2.7, 2.7]}, "next_atom_beyond_those_A": 3.7, "Voronoi_volume_A3": 13.0}, "nearest_atom_to_that_site_now_A": 2.39, "Pb_to_that_A": 3.68, "over_the_lowest_form_eV": {"r²SCAN": 1.04}}, {"form": "D", "Pb": {"height_A": 0.09, "neighbours_A": {"Ru": [2.66, 2.69, 2.7, 2.77, 2.79, 2.8, 2.83, 2.88, 2.89, 2.93, 2.99, 3.02]}, "next_atom_beyond_those_A": 3.7, "Voronoi_volume_A3": 16.4, "from_the_nearest_Ru_site_A": 0.1, "Bader_charge_e": 0.32}, "emptiest_Ru_site_before_it_was_emptied": {"height_A": 2.28, "neighbours_A": {"Ru": [2.53, 2.61, 2.63, 2.63, 2.68, 2.68, 2.68, 2.68, 2.7, 2.7, 2.89, 2.89]}, "next_atom_beyond_those_A": 3.7, "Voronoi_volume_A3": 13.7}, "nearest_atom_to_that_site_now_A": 2.49, "Pb_to_that_A": 2.79, "over_the_lowest_form_eV": {"r²SCAN": 1.08}}, {"form": "E", "Pb": {"height_A": 2.15, "neighbours_A": {"Ru": [2.59, 2.66, 2.73, 2.75, 2.77, 2.82, 2.82, 2.86, 2.87, 2.89, 2.9]}, "next_atom_beyond_those_A": 3.58, "Voronoi_volume_A3": 16.5, "from_the_nearest_Ru_site_A": 0.16, "Bader_charge_e": 0.32}, "emptiest_Ru_site_before_it_was_emptied": {"height_A": 0.0, "neighbours_A": {"Ru": [2.62, 2.62, 2.62, 2.7, 2.7, 2.72, 2.72, 2.72, 2.72, 2.89, 2.89, 2.89, 2.89]}, "next_atom_beyond_those_A": 3.77, "Voronoi_volume_A3": 14.1}, "nearest_atom_to_that_site_now_A": 2.54, "Pb_to_that_A": 2.73, "over_the_lowest_form_eV": {"r²SCAN": 1.4}}], "lowest_form_over_the_lowest_state_of_Pb_here_eV": {"r²SCAN": 0.97, "PBEsol": 1.13, "RPBE": 0.92}, "main_hops": [{"hop": 1, "between_forms": ["B", "B"], "atoms_that_move_A": [["Pb", 2.11]], "Pb_at_the_top": {"height_A": 2.08, "neighbours_A": {"Ru": [2.55, 2.63, 2.63, 2.68, 2.76, 2.76, 2.84, 2.84]}, "next_atom_beyond_those_A": 3.54, "Voronoi_volume_A3": 18.3, "Bader_charge_e": 0.37}, "top_over_its_two_ends_eV": {"r²SCAN": [0.23, 0.23]}, "top_over_the_lowest_form_eV": {"r²SCAN": 1.01}}, {"hop": 2, "between_forms": ["D", "E"], "atoms_that_move_A": [["Pb", 2.63]], "Pb_at_the_top": {"height_A": 1.32, "neighbours_A": {"Ru": [2.5, 2.5, 2.53, 2.68, 2.91, 2.93, 2.95, 3.04]}, "next_atom_beyond_those_A": 3.42, "Voronoi_volume_A3": 18.6, "Bader_charge_e": 0.42}, "top_over_its_two_ends_eV": {"r²SCAN": [1.21, 0.88]}, "top_over_the_lowest_form_eV": {"r²SCAN": 2.28}}, {"hop": 3, "between_forms": ["C", "B"], "atoms_that_move_A": [["Ru", 2.31]], "Ru_at_the_top": {"height_A": 1.02, "neighbours_A": {"Ru": [2.47, 2.49, 2.61, 2.63, 2.71, 2.81, 2.98, 3.05], "Pb": [3.01]}, "next_atom_beyond_those_A": 3.24, "Voronoi_volume_A3": 17.0, "Bader_charge_e": 0.04, "moment_muB": 0.76}, "top_over_its_two_ends_eV": {"r²SCAN": [1.37, 1.63]}, "top_over_the_lowest_form_eV": {"r²SCAN": 2.41}}, {"hop": 4, "between_forms": ["A", "E"], "atoms_that_move_A": [["Ru", 2.74]], "Ru_at_the_top": {"height_A": 0.26, "neighbours_A": {"Ru": [2.35, 2.37, 2.57, 2.69, 2.82], "Pb": [2.61]}, "next_atom_beyond_those_A": 3.02, "Voronoi_volume_A3": 17.5, "Bader_charge_e": 0.02}, "top_over_its_two_ends_eV": {"r²SCAN": [3.16, 1.76]}, "top_over_the_lowest_form_eV": {"r²SCAN": 3.16}}], "lowest_route_along_[1-210]": {"hops_in_a_repeat": 5, "repeat_A": {"[1-210]": 2.7, "[10-1-2]": 0.0}, "highest_hop": 3, "migration_barrier_eV": {"r²SCAN": 2.41, "PBEsol": 2.49, "RPBE": 2.24}}, "lowest_route_along_[10-1-2]": {"hops_in_a_repeat": 12, "repeat_A": {"[1-210]": 1.35, "[10-1-2]": 4.86}, "highest_hop": 4, "migration_barrier_eV": {"r²SCAN": 3.16, "PBEsol": 3.29, "RPBE": 2.94}}}, {"defect": "Pb as an interstitial, or on a site beside an interstitial Ru atom", "not_calculated": "The learned potential put this defect's forms, and any routes that it found, over 1 eV above another's."}], "result": {"in the perfect crystal": {"carried_in_r²SCAN_by": "Pb in place of Ru, with one Ru vacancy", "activation_energy_eV": {"r²SCAN": 4.58, "PBEsol": 4.86, "RPBE": 4.25}}, "along [1-210]": {"carried_in_r²SCAN_by": "Pb in place of Ru, with one Ru vacancy", "activation_energy_eV": {"r²SCAN": 3.38, "PBEsol": 3.62, "RPBE": 3.16}}, "along [10-1-2]": {"carried_in_r²SCAN_by": "Pb in place of Ru, with one Ru vacancy", "activation_energy_eV": {"r²SCAN": 4.13, "PBEsol": 4.43, "RPBE": 3.87}}, "segregation_energy_eV_negative_if_bound": {"r²SCAN": -0.38, "PBEsol": -0.4, "RPBE": -0.37}, "easiest_top_over_the_lowest_state_in_the_perfect_crystal_eV": {"r²SCAN": 3.01, "PBEsol": 3.22, "RPBE": 2.79}, "easiest_direction_less_the_perfect_crystal_eV": {"r²SCAN": -1.19, "PBEsol": -1.24, "RPBE": -1.09}, "agreement": "The methods agree on the sign. In r²SCAN, PBEsol and RPBE the activation energy is lower along the boundary. They span 0.15 eV, or 12% of the largest.", "with_the_segregation_energy_counted": {"about": "That difference plus the segregation energy is the change in the activation energy of the flux of Pb, while it's dilute and in equilibrium with the perfect crystal. A strongly bound one soon fills its sites, and then gains less.", "easiest_direction_less_the_perfect_crystal_eV": {"r²SCAN": -1.57, "PBEsol": -1.63, "RPBE": -1.46}, "agreement": "The methods agree on the sign. In r²SCAN, PBEsol and RPBE that flux has a lower activation energy along the boundary. They span 0.17 eV, or 10% of the largest."}, "log10_rates": {"about": "The common logarithm of (kT/h) exp(−E/kT), per second, with that activation energy as E. The prefactor is assumed, and entropies and correlation are left out, so it may be off by a few powers of ten.", "at_100_C": {"easiest direction": {"r²SCAN": -32.8, "PBEsol": -36.0, "RPBE": -29.8, "spread": 6.2}, "perfect crystal": {"r²SCAN": -49.0, "PBEsol": -52.7, "RPBE": -44.5, "spread": 8.2}}, "at_400_C": {"easiest direction": {"r²SCAN": -12.2, "PBEsol": -14.0, "RPBE": -10.5, "spread": 3.5}, "perfect crystal": {"r²SCAN": -21.1, "PBEsol": -23.2, "RPBE": -18.7, "spread": 4.5}}}}, "structures": {"of": "Pb in place of Ru, with one Ru vacancy, at the boundary, relaxed in r²SCAN", "cell_A": [[6.7603, -4.8633, 0.0], [6.7603, 4.8633, 0.0], [0.0, 0.0, 28.8611]], "boundary_at_z_A": 14.43, "symbols": "Ru Ru Ru Ru Ru Ru Ru Ru Ru Ru Ru Ru Ru Ru Ru Ru Ru Ru Ru Ru Ru Ru Ru Ru Ru Ru Ru Ru Ru Ru Ru Ru Ru Ru Ru Ru Ru Ru Ru Ru Ru Ru Ru Ru Ru Ru Ru Ru Ru Ru Ru Ru Ru Ru Ru Ru Ru Ru Ru Ru Ru Ru Ru Ru Ru Ru Ru Ru Ru Ru Ru Ru Ru Ru Ru Ru Ru Ru Ru Ru Ru Ru Ru Ru Ru Ru Ru Ru Ru Ru Ru Ru Ru Ru Ru Ru Ru Ru Ru Ru Ru Ru Ru Ru Ru Ru Ru Ru Ru Ru Ru Ru Ru Ru Ru Ru Ru Ru Ru Ru Ru Ru Ru Ru Ru Ru Ru Ru Ru Ru Ru Ru Ru Ru Ru Ru Ru Ru Pb", "lowest_form_A": [[2.03, 2.2, 0.0], [0.68, 4.43, 0.0], [0.68, 0.77, 1.88], [0.68, 0.77, 26.98], [4.73, 2.2, 0.0], [3.38, 4.43, 0.0], [3.38, 0.77, 1.88], [3.38, 0.77, 26.98], [7.44, 2.2, 0.0], [6.08, 4.43, 0.0], [6.08, 0.77, 1.88], [6.08, 0.77, 26.98], [10.14, 2.2, 0.0], [8.79, 4.43, 0.0], [8.79, 0.77, 1.88], [8.79, 0.77, 26.98], [12.84, 2.2, 0.0], [11.49, 4.43, 0.0], [11.49, 0.77, 1.88], [11.49, 0.77, 26.98], [0.67, 3.34, 2.28], [2.03, 1.85, 3.97], [-0.68, 4.47, 4.3], [0.68, 2.97, 6.02], [2.03, 0.74, 6.36], [-0.68, 4.1, 8.06], [0.67, 1.87, 8.42], [2.03, 0.36, 10.1], [-0.68, 3.01, 10.44], [0.67, 4.17, 12.54], [-0.7, 2.71, 14.6], [0.67, 4.11, 16.33], [0.67, 1.52, 16.63], [-0.67, 3.0, 18.4], [2.02, 0.39, 18.73], [0.67, 1.87, 20.44], [-0.68, 4.12, 20.79], [2.03, 0.75, 22.5], [0.68, 2.99, 22.84], [-0.68, 4.48, 24.56], [2.03, 1.86, 24.89], [0.68, 3.35, 26.58], [3.38, 3.34, 2.28], [4.73, 1.85, 3.98], [2.03, 4.47, 4.3], [3.38, 2.98, 6.02], [4.73, 0.74, 6.36], [2.03, 4.1, 8.06], [3.38, 1.87, 8.41], [4.72, 0.38, 10.13], [2.03, 3.01, 10.44], [3.43, 1.48, 12.16], [3.36, 4.07, 12.55], [2.04, 2.71, 14.6], [3.36, 0.41, 14.44], [3.39, 4.12, 16.34], [3.36, 1.51, 16.7], [2.02, 3.0, 18.4], [4.74, 0.39, 18.73], [3.38, 1.88, 20.44], [2.03, 4.12, 20.79], [4.73, 0.75, 22.5], [3.38, 2.99, 22.84], [2.03, 4.48, 24.56], [4.73, 1.86, 24.89], [3.38, 3.34, 26.58], [6.08, 3.34, 2.28], [7.44, 1.86, 3.98], [4.73, 4.47, 4.3], [6.08, 2.98, 6.01], [7.43, 0.73, 6.37], [4.74, 4.12, 8.09], [6.08, 1.86, 8.41], [7.43, 0.36, 10.14], [4.75, 2.99, 10.48], [6.07, 1.46, 12.15], [6.04, 3.97, 12.57], [4.72, 2.66, 14.46], [6.05, 0.44, 14.44], [6.1, 4.11, 16.31], [6.08, 1.53, 16.72], [4.74, 3.02, 18.39], [7.43, 0.38, 18.73], [6.08, 1.88, 20.45], [4.73, 4.12, 20.78], [7.44, 0.75, 22.5], [6.08, 2.99, 22.85], [4.73, 4.48, 24.56], [7.44, 1.86, 24.88], [6.08, 3.34, 26.58], [8.79, 3.34, 2.28], [10.14, 1.85, 3.98], [7.44, 4.47, 4.3], [8.79, 2.98, 6.01], [10.14, 0.74, 6.36], [7.44, 4.1, 8.07], [8.78, 1.86, 8.41], [10.15, 0.38, 10.13], [7.43, 3.0, 10.47], [8.8, 1.46, 12.15], [8.83, 3.97, 12.57], [7.43, 2.66, 14.43], [8.81, 0.43, 14.44], [8.77, 4.11, 16.31], [8.79, 1.53, 16.72], [7.43, 3.0, 18.41], [10.13, 0.39, 18.73], [8.78, 1.88, 20.45], [7.44, 4.12, 20.8], [10.14, 0.75, 22.5], [8.79, 2.99, 22.85], [7.44, 4.48, 24.56], [10.14, 1.86, 24.89], [8.79, 3.35, 26.58], [11.49, 3.34, 2.28], [12.84, 1.85, 3.97], [10.14, 4.47, 4.3], [11.49, 2.98, 6.01], [12.84, 0.74, 6.36], [10.13, 4.12, 8.09], [11.49, 1.87, 8.41], [12.83, 0.36, 10.1], [10.12, 2.99, 10.48], [11.44, 1.48, 12.16], [11.5, 4.07, 12.55], [10.15, 2.66, 14.46], [11.51, 0.41, 14.44], [11.48, 4.12, 16.34], [11.51, 1.51, 16.71], [10.12, 3.02, 18.38], [12.85, 0.39, 18.73], [11.49, 1.88, 20.44], [10.14, 4.12, 20.78], [12.84, 0.75, 22.5], [11.49, 2.99, 22.84], [10.14, 4.48, 24.56], [12.84, 1.86, 24.89], [11.49, 3.34, 26.58], [0.67, 1.41, 12.56]], "top_of_the_easiest_route_A": [[2.03, 2.2, 0.0], [0.68, 4.43, 0.0], [0.68, 0.77, 1.88], [0.68, 0.77, 26.98], [4.73, 2.2, 0.0], [3.38, 4.43, 0.0], [3.38, 0.77, 1.88], [3.38, 0.77, 26.98], [7.44, 2.2, 0.0], [6.08, 4.43, 0.0], [6.08, 0.77, 1.88], [6.08, 0.77, 26.98], [10.14, 2.2, 0.0], [8.79, 4.43, 0.0], [8.79, 0.77, 1.88], [8.79, 0.77, 26.98], [12.84, 2.2, 0.0], [11.49, 4.43, 0.0], [11.49, 0.77, 1.88], [11.49, 0.77, 26.98], [0.67, 3.34, 2.28], [2.02, 1.84, 3.97], [-0.68, 4.46, 4.29], [0.67, 2.97, 6.01], [2.02, 0.74, 6.35], [-0.7, 4.11, 8.07], [0.67, 1.85, 8.4], [2.05, 0.31, 10.05], [-0.72, 3.0, 10.42], [0.66, 4.18, 12.57], [-0.68, 2.71, 14.59], [0.75, 0.39, 14.48], [0.66, 4.16, 16.37], [0.69, 1.54, 16.73], [-0.69, 3.04, 18.4], [2.04, 0.4, 18.75], [0.68, 1.89, 20.46], [-0.68, 4.13, 20.8], [2.03, 0.76, 22.51], [0.68, 3.0, 22.85], [-0.68, 4.48, 24.57], [2.03, 1.86, 24.89], [0.68, 3.35, 26.59], [3.38, 3.34, 2.28], [4.73, 1.85, 3.97], [2.02, 4.46, 4.3], [3.38, 2.97, 6.01], [4.73, 0.73, 6.34], [2.02, 4.1, 8.03], [3.37, 1.85, 8.4], [4.71, 0.36, 10.11], [2.08, 3.04, 10.34], [3.54, 0.99, 13.41], [3.36, 3.86, 12.6], [2.04, 2.77, 14.64], [3.39, 4.15, 16.36], [3.38, 1.52, 16.6], [2.04, 3.01, 18.4], [4.73, 0.4, 18.74], [3.38, 1.88, 20.45], [2.03, 4.13, 20.8], [4.74, 0.76, 22.51], [3.38, 3.0, 22.85], [2.03, 4.48, 24.57], [4.73, 1.86, 24.89], [3.38, 3.35, 26.58], [6.08, 3.34, 2.27], [7.44, 1.85, 3.97], [4.73, 4.46, 4.29], [6.08, 2.97, 6.01], [7.42, 0.73, 6.36], [4.73, 4.1, 8.08], [6.08, 1.85, 8.41], [7.42, 0.36, 10.14], [4.7, 2.95, 10.48], [6.0, 1.46, 12.15], [6.05, 3.98, 12.58], [4.74, 2.79, 14.6], [5.98, 0.43, 14.42], [6.12, 4.16, 16.38], [6.08, 1.54, 16.72], [4.72, 3.0, 18.4], [7.44, 0.41, 18.74], [6.09, 1.89, 20.46], [4.74, 4.13, 20.8], [7.44, 0.76, 22.5], [6.09, 3.0, 22.85], [4.73, 4.48, 24.57], [7.44, 1.86, 24.89], [6.08, 3.35, 26.59], [8.79, 3.34, 2.27], [10.14, 1.85, 3.98], [7.43, 4.46, 4.29], [8.78, 2.97, 6.0], [10.14, 0.72, 6.36], [7.44, 4.08, 8.09], [8.78, 1.84, 8.41], [10.16, 0.35, 10.14], [7.44, 2.96, 10.48], [8.81, 1.43, 12.14], [8.78, 3.9, 12.57], [7.43, 2.66, 14.45], [8.8, 0.45, 14.44], [8.79, 4.12, 16.36], [8.79, 1.54, 16.74], [7.46, 3.04, 18.4], [10.14, 0.4, 18.76], [8.79, 1.89, 20.47], [7.44, 4.13, 20.8], [10.14, 0.76, 22.5], [8.79, 3.0, 22.86], [7.44, 4.48, 24.57], [10.14, 1.86, 24.89], [8.79, 3.35, 26.59], [11.49, 3.34, 2.27], [12.84, 1.84, 3.97], [10.14, 4.46, 4.29], [11.49, 2.97, 6.0], [12.84, 0.73, 6.36], [10.13, 4.09, 8.06], [11.49, 1.85, 8.4], [12.81, 0.31, 10.08], [10.14, 2.97, 10.46], [11.43, 1.4, 12.13], [11.57, 3.9, 12.54], [10.15, 2.7, 14.45], [11.51, 0.44, 14.43], [11.48, 4.12, 16.34], [11.5, 1.54, 16.72], [10.14, 3.02, 18.43], [12.84, 0.41, 18.76], [11.49, 1.89, 20.47], [10.14, 4.14, 20.81], [12.85, 0.76, 22.5], [11.5, 3.0, 22.86], [10.14, 4.48, 24.57], [12.84, 1.86, 24.89], [11.49, 3.35, 26.59], [0.85, 1.53, 12.17]]}, "run_times": ["search for forms and paths on the learned potential PET-MAD, 13 runs (95 to 140 atoms): 2 to 4,351 s each on 8 vCPUs (AMD EPYC, Intel Xeon).", "search for forms and paths on the learned potential PET-MAD, 2 runs (139 to 141 atoms): 810 to 4,619 s each on 16 vCPUs (Intel Xeon).", "force constants on the learned potential PET-MAD, from which DFT's optimiser starts, 9 runs (139 to 140 atoms): 43 to 246 s each on 8 vCPUs (AMD EPYC, Intel Xeon).", "r²SCAN relaxations of forms, paths and saddles in the DFT code, 10 runs (139 to 140 atoms): 13 to 110 s each on one H100.", "r²SCAN single point, with a search for lower electronic states, in the DFT code, 10 runs (139 to 140 atoms): 47 to 62 s each on one H100.", "PBEsol stresses of the perfect crystal, for its lattice, in the DFT code (2 atoms): 13 s on 16 vCPUs (AMD EPYC).", "PBEsol single point, with a search for lower electronic states, in the DFT code, 4 runs (139 to 140 atoms): 24 to 36 s each on one H100.", "RPBE stresses of the perfect crystal, for its lattice, in the DFT code (2 atoms): 13 s on 16 vCPUs (AMD EPYC).", "RPBE single point, with a search for lower electronic states, in the DFT code, 4 runs (139 to 140 atoms): 24 to 36 s each on one H100.", "r²SCAN single point, with a search for lower electronic states, in the DFT code (140 atoms): 725 s on 16 vCPUs (AMD EPYC).", "PBEsol single point, with a search for lower electronic states, in the DFT code (140 atoms): 348 s on 16 vCPUs (AMD EPYC).", "RPBE single point, with a search for lower electronic states, in the DFT code (140 atoms): 343 s on 16 vCPUs (AMD EPYC).", "r²SCAN relaxations of forms, paths and saddles in the DFT code, 7 runs (95 to 96 atoms): 188 to 616 s each on 8 vCPUs (AMD EPYC 9755).", "r²SCAN single point, with a search for lower electronic states, in the DFT code, 7 runs (95 to 96 atoms): 676 to 1,404 s each on 8 vCPUs (AMD EPYC, AMD EPYC 9755).", "PBEsol single point, with a search for lower electronic states, in the DFT code, 4 runs (95 to 96 atoms): 238 to 520 s each on 8 vCPUs (AMD EPYC, AMD EPYC 9755).", "RPBE single point, with a search for lower electronic states, in the DFT code, 4 runs (95 to 96 atoms): 251 to 583 s each on 8 vCPUs (AMD EPYC, AMD EPYC 9755)."]}